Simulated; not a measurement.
{"formula": "SnB2S4", "space_group": "P2_1/c", "property": "surface energy and band edges", "of": {"face": "(1 0 0)", "termination": "S, with Sn at 0.80 Å beneath it as cut"}, "method": {"name": "r²SCAN on a slab, with HSE06 for the band edges that are marked so", "program": "dft", "known_error": "In our tests on ten faces, ionisation energies were on average 0.4 eV off in HSE06 and 0.8 in r²SCAN, and up to 1.1 and 1.7 too low (MgO), and seven faces' affinities 0.3 and 0.4 eV off on average, and up to 0.9 and 1.2; the surface energy is untested."}, "notes": ["The cut breaks 4.6 Sn–S (2.98 Å) bonds per nm², for the two new faces together.", "The slab is bare and stoichiometric. A learned potential (PET-OMat) chose its cut and starting positions, from which r²SCAN relaxed it, with its middle held. A reconstruction may have been missed.", "The values leave out spin–orbit coupling.", "The remaining notes are on the crystal's structure and ground state.", "The gap in r²SCAN is typically 20 to 30% too narrow, by our tests."], "structure": {"cell": {"a": 6.526, "b": 14.295, "c": 6.06, "beta": 111.56}, "sites": [["Sn", "4e", 0.2196, 0.1113, 0.2548], ["B", "4e", 0.2713, 0.7281, 0.8214], ["B", "4e", 0.4686, 0.5803, 0.5816], ["S", "4e", 0.0874, 0.7374, 0.0051], ["S", "4e", 0.2668, 0.0062, 0.8578], ["S", "4e", 0.3771, 0.6003, 0.8445], ["S", "4e", 0.4679, 0.1952, 0.0406]], "relaxed_in": "r²SCAN", "starting_structure": "a guess, made by putting other elements into another crystal's structure, and relaxing or resizing it with learned potentials", "slab": {"atoms": 84, "thickness_A": 18.2, "surface_cell": {"a": 6.06, "b": 14.29, "gamma": 90.0}}}, "values": {"surface_energy_J_per_m2": 0.17, "ionisation_energy_eV": 5.79, "electron_affinity_eV": 3.81, "ionisation_energy_hse06_eV": 6.06, "electron_affinity_hse06_eV": 3.62, "gap_at_face_eV": 1.98, "tensile_surface_stress_averaged_over_directions_N_per_m": 0.3, "outer_atoms_move_out_from_slab_middle_A": {"S": 0.03}}, "ground_state": {"method": "r²SCAN", "program": "dft", "energy_above_hull_meV_per_atom": 19, "magnetic_order": "none"}, "run_times": {"this_property": ["The learned potential PET-OMat, first guess at the structure, which DFT may not use (28 atoms): 8 s on 4 vCPUs (AMD EPYC).", "The learned potential PET-OMat, screening and relaxations of candidate slabs, 4 runs: from 2.0 min (at most 128 atoms, 1 face) to 9.3 min (at most 128 atoms, 15 faces) on 16 vCPUs, summing to 18 min.", "r²SCAN relaxation in a fixed cell, 7 runs (cell with vacuum): from 22 s (56 atoms, 9 k-points, 5 steps) to 96 s (56 atoms, 6 k-points, 14 steps) on 16 vCPUs (Intel Xeon), summing to 6.2 min.", "r²SCAN single point, 9 runs: from 11 s (56 atoms, 2 k-points, cell with vacuum) to 2.0 min (84 atoms, 8 k-points, cell with vacuum) on 16 vCPUs (Intel Xeon), summing to 6.1 min.", "r²SCAN single point, 4 runs: from 14 s (28 atoms, 4 k-points, cell with vacuum) to 37 s (28 atoms, 32 k-points) on 4 vCPUs (Intel Xeon), summing to 1.9 min.", "r²SCAN single point with band energies, 3 runs (cell with vacuum): from 61 s (56 atoms, 16 k-points, bands at 20 k-points) to 1.9 min (84 atoms, 8 k-points, bands at 17 k-points) on 16 vCPUs (Intel Xeon), summing to 4.0 min.", "r²SCAN single point with band energies, 2 runs (28 atoms, bands at 1 k-point): 23 s (16 k-points) and 24 s (20 k-points) on 4 vCPUs (Intel Xeon).", "HSE06 single point with band energies (28 atoms, 20 k-points, bands at 2 k-points): 55 s on 32 vCPUs (Intel Xeon).", "HSE06 single point, 3 runs (cell with vacuum): from 18 s (28 atoms, 4 k-points) to 49 s (56 atoms, 2 k-points) on 16 vCPUs (Intel Xeon), summing to 1.9 min.", "Together these used 10 vCPU-hours.", "These runs were for 4 cuts of its faces together."]}}